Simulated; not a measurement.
{"formula": "Mg5Se4S", "space_group": "Immm", "property": "point defect", "of": {"defect": "Li on Mg's site", "site": ["Mg", "2a", 0, 0, 0]}, "method": {"name": "DD-RSH-CAM supercell at one k-point, with the atoms held where r²SCAN left them after a search in PBEsol, and corrected for its size", "program": "VASP 6.6.1, with our DFT code for the band gap and the permittivities, and pydefect 0.10.1 for the correction", "known_error": "Four deep acceptors' levels were 0.4 to 1.2 eV deeper than measured."}, "notes": ["Only the nearest neighbours are listed, so longer bonds may be left out.", "The remaining notes are on the crystal's structure and ground state.", "The gap in r²SCAN is typically 20 to 30% too narrow, by our tests."], "structure": {"cell": {"a": 3.83, "b": 5.422, "c": 19.167}, "sites": [["Mg", "2a", 0, 0, 0], ["Mg", "4i", 0, 0, 0.2016], ["Mg", "4i", 0, 0, 0.4055], ["Se", "4j", 0.5, 0, 0.0991], ["Se", "4j", 0.5, 0, 0.302], ["S", "2d", 0.5, 0, 0.5]], "relaxed_in": "r²SCAN", "starting_structure": "a calculated one from the Alexandria database"}, "values": {"host_band_gap_eV": 3.15, "stable_charges": [0, -1], "further_charges_may_be_stable": true, "transition_levels": [{"charges": "0/-1", "above_valence_band_eV": 0.03, "below_conduction_band_eV": 3.12}]}, "ground_state": {"method": "r²SCAN", "program": "our DFT code", "energy_above_hull_meV_per_atom": 17, "magnetic_order": "none"}, "notes_on_the_results": {"notes": ["Charges from +1 to −1 were calculated, in a supercell of 60 atoms whose images lie 11.5 Å apart. There, at one mean-value k-point, away from Γ, VASP relaxed eleven defect structures with PBEsol, and then, with r²SCAN, the best at each charge that the defect held. A relaxation stops, often at its first step in the second functional, once it is predicted to gain under 4 meV more in the first or 8 meV in the second, and that gain is counted. One that runs out of steps may have up to 50 meV left. The size correction (after Kumagai and Oba) uses a static permittivity of 16.7 to 18.6 by axis. Of three sites it is on the one that is lowest at a charge of −1, by 0.02 and 0.02 eV in PBEsol. Its other charges were started only there, and on another site its levels may differ.", "VASP then ran DD-RSH-CAM on three of the defect's structures and on the perfect cell, with the atoms held. Those are the states that were stable in r²SCAN or might become so, and the hybrid hasn't tested any other charge. The valence-band top is the perfect cell's highest level, moved by r²SCAN's step from its k-point to the true top, and the gap of 3.1 eV is DD-RSH-CAM's by our DFT code. DD-RSH-CAM's share of exact exchange falls from 100% at short range to 18% at long range, which is the inverse of the crystal's electronic permittivity, and is half way between at 0.4 Å.", "As the Fermi level rises through the gap, the defect's charge goes from 0 to −1. (0/−1) lies 0.03 eV above the valence-band top and 3.12 eV below the conduction-band bottom. No positive state was found to be stable in the gap (but no starting structure put a second hole into the first one's distortion).", "Counting from the valence-band top, the study from r²SCAN's energies, in HSE06's gap of 2.7 eV, has (0/−1) at 0.04 eV. That puts (0/−1) 2.65 eV below HSE06's conduction-band bottom. That study's energy at a charge of 0 isn't plain r²SCAN's, whose self-interaction tends to spread a carrier. The trapped hole's energy is taken from its orbital, as calculated in the same structure without that carrier.", "At a charge of −1, it has 4 Se at 2.72 Å and 2 S at 2.79 to 2.82 Å, where Mg had 4 Se at 2.70 Å and 2 S at 2.71 Å. At a charge of 0, with one unpaired electron and 74% of the atoms' spin on two Se, it has 4 Se at 2.57 to 2.72 Å and 2 S at 2.80 to 2.87 Å, where Mg had 4 Se at 2.70 Å and 2 S at 2.71 Å, and lies 0.3 Å off the site."]}, "run_times": {"this_property": ["Our DFT code, r²SCAN DFPT permittivity and Born charges with their ground state (10 atoms, 80 k-points, further k-points of its own for the field's response): 18 s on 16 vCPUs (AMD EPYC).", "Our DFT code, RPA@r²SCAN dielectric matrix at one q-point with its ground state (10 atoms, 9 k-points, 830 empty bands, 150 eV screening cutoff): 24 s on 16 vCPUs (AMD EPYC).", "Our DFT code, DD-RSH-CAM single point (10 atoms, 64 k-points): 58 s on 16 vCPUs (AMD EPYC).", "Our DFT code, DD-RSH-CAM's screened stand-in single point with band energies (10 atoms, 64 k-points, bands at 1 k-point): 81 s on 16 vCPUs (AMD EPYC).", "Our DFT code, r²SCAN single point (10 atoms, 48 k-points): 8 s on 4 vCPUs (AMD EPYC).", "Our DFT code, HSE06 single point with band energies (10 atoms, 64 k-points, bands at 1 k-point): 61 s on 16 vCPUs (AMD EPYC).", "Our DFT code, r²SCAN single point with band energies (10 atoms, 144 k-points, bands at 4 k-points): 11 s on 4 vCPUs (AMD EPYC).", "Our DFT code, r²SCAN DFPT Γ-point phonons, permittivity and Born charges with their ground state (10 atoms, 80 k-points, further k-points of its own for the field's response): 34 s on 16 vCPUs (AMD EPYC).", "pydefect, finite-size charge corrections, 15 runs: 2 to 3 s each on 4 vCPUs, summing to 35 s.", "Its runs, timed or not, include those on the perfect crystal, and the semilocal search for the defect's structures."]}}